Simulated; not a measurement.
{"formula": "La6RhAl2", "space_group": "P-62m", "property": "magnetic moments under pressure", "method": {"name": "r²SCAN, from cells of slightly less and more volume with the shape and atoms relaxed, at 0 K", "program": "dft", "known_error": "In our tests of r²SCAN on three strongly magnetic metals, the net moment's fall with pressure was within 12% of the measured one in two of them, but three times too small in YFe₂, and in 29 crystals whose d ln m/d ln V was 1 or more, another meta-GGA found no magnetic order in half, and typically differed by a factor of two in the rest."}, "caution": "The crystal's structure or ground state is in some doubt; see the notes after the results.", "values": {"log_moment_slope_with_log_volume": 5.49, "hydrostatic_bulk_modulus_GPa": 35.7}, "structure": {"cell": {"a": 8.942, "c": 3.917}, "sites": [["La", "3f", 0.4069, 0, 0], ["La", "3g", 0.7574, 0, 0.5], ["Rh", "1a", 0, 0, 0], ["Al", "2d", "1/3", "2/3", 0.5]], "relaxed_in": "r²SCAN", "starting_structure": "a calculated one from the Alexandria database"}, "ground_state": {"method": "r²SCAN", "program": "dft", "energy_above_hull_meV_per_atom": 60, "magnetic_order": "antiferromagnetic"}, "notes_on_the_results": {"notes": ["With 2% less and more volume (steps of 0.02 in ln V), and the shape and atoms relaxed, in the same magnetic order, the pressure changes by +0.73 and −0.70 GPa, which is a bulk modulus of 35.7 GPa. Each 1% of volume changes a by 0.28% and c by 0.44%.", "The integral of the spin density's size, which is 0.19 μB per atom, changes by −11.25% when squeezed and by +10.72% when stretched, so d ln m/d ln V is 5.49.", "The remaining notes are on the crystal's structure and ground state.", "Only some starts reach its moments, and DFT often gives such a metal moments that the real one lacks, so this one's may not be real.", "In its magnetic order, a distortion shifts atoms by up to 0.02 Å, which is averaged out in the structure that is given."]}, "run_times": {"this_property": ["r²SCAN relaxation in a fixed cell, 6 runs (18 atoms, 168 k-points, spin-polarised): from 2.6 min (1 step) to 8.4 min (5 steps) on 16 vCPUs, summing to 32 min."]}}